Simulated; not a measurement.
{"formula": "C10H10N4S", "space_group": "P-1", "property": "band gap", "method": {"name": "HSE06, without phonons or spin–orbit coupling, but for the values that name the coupling", "program": "dft", "known_error": ""}, "notes": ["HSE06's band edges were sought on its k-mesh, at points where the ground state's bands lie at or near their edges, and where its own levels pointed to a narrower gap. So a place that symmetry doesn't fix is usually taken from those bands, and is only rough.", "Coordinates of k are in the reciprocal axes of the conventional cell."], "values": {"band_gap_eV": 3.09, "gap_type": "indirect", "valence_top_at": "zone-boundary point k = (0.5, 0.5, 0)", "conduction_bottom_at": "zone-boundary point k = (0.5, 0, 0)", "least_direct_gap_eV": 3.21, "least_direct_gap_at": "near k = (0.5, 0.07, −0.17)", "band_gap_with_spin_orbit_eV": 3.09}, "structure": {"cell": {"a": 6.784, "b": 7.283, "c": 10.751, "alpha": 77.65, "beta": 87.13, "gamma": 70.26}, "sites": [["C", "2i", 0.0225, 0.2489, -0.0021], ["C", "2i", 0.0248, 0.5432, 0.2137], ["C", "2i", 0.0717, 0.8317, 0.8886], ["C", "2i", 0.0948, 0.8175, 0.4009], ["C", "2i", 0.109, 0.6215, 0.1031], ["C", "2i", 0.1909, 0.4067, 0.7753], ["C", "2i", 0.24, 0.2001, 0.9866], ["C", "2i", 0.2403, 0.9919, 0.6436], ["C", "2i", 0.3233, 0.7359, 0.387], ["C", "2i", 0.323, 0.278, 0.8758], ["H", "2i", 0.1254, 0.4412, 0.2919], ["H", "2i", 0.2417, 0.7868, 0.8865], ["H", "2i", 0.2538, 0.4709, 0.6887], ["H", "2i", 0.2777, 0.5807, 0.0939], ["H", "2i", 0.3262, 0.1343, 0.4659], ["H", "2i", 0.3414, 0.1037, 0.0662], ["H", "2i", 0.363, 0.6249, 0.3272], ["H", "2i", 0.3845, 0.8543, 0.3424], ["H", "2i", 0.3955, 0.6652, 0.4811], ["H", "2i", 0.4916, 0.2385, 0.8676], ["N", "2i", 0.0094, 0.2388, 0.5022], ["N", "2i", 0.0383, 0.0331, 0.6893], ["N", "2i", 0.0476, 0.0461, 0.2038], ["N", "2i", 0.2128, 0.1233, 0.5319], ["S", "2i", 0.4687, 0.8206, 0.704]], "relaxed_in": "r²SCAN+rVV10", "starting_structure": "a measured one from the Crystallography Open Database"}, "ground_state": {"method": "r²SCAN+rVV10", "program": "dft", "energy_above_hull_meV_per_atom": 248, "band_gap_eV": 2.35, "magnetic_order": "none"}, "notes_on_the_results": {"notes": ["Spin–orbit coupling doesn't change the gap in r²SCAN on this structure, and so is taken not to change HSE06's.", "The remaining notes are on the crystal's structure and ground state.", "Its volume ends 7% smaller than in the measured structure from which it began. The calculation leaves out thermal and zero-point expansion."]}, "run_times": {"this_property": ["HSE06 single point with band energies (50 atoms, 24 k-points, bands at 5 k-points): 35 s on 32 vCPUs (Intel Xeon).", "r²SCAN single point, 2 runs (50 atoms): 6 s (24 k-points) and 17 s (90 k-points) on 16 vCPUs (AMD EPYC).", "r²SCAN single point with band energies, 3 runs (50 atoms, 24 k-points): from 10 s (bands at 30 k-points) to 27 s (bands at 111 k-points) on 16 vCPUs (AMD EPYC), summing to 50 s.", "r²SCAN+SOC single point with band energies (50 atoms, 24 k-points, with a search for the band edges over many further k-points): 17 s on 16 vCPUs (AMD EPYC).", "Together these used 43 vCPU-minutes.", "Of these, the runs added for a study of the band edges with spin–orbit coupling (methods run: r²SCAN, r²SCAN+SOC) used 24 vCPU-minutes.", "A calculation may also rest on runs that weren't added for it."]}}